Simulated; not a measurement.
{"formula": "Sr2PdPt3Al4", "space_group": "P-4m2", "property": "electron–phonon coupling and superconductivity", "method": {"name": "Harmonic phonons and their coupling to the electrons by linear response in r²SCAN, without spin–orbit coupling, and then the isotropic Eliashberg equations, with an assumed μ* of 0.13, the conventional value (arXiv:cond-mat/9604124), which we take at the phonons' root mean square energy", "program": "dft", "known_error": "In our tests on 39 superconductors it gave 0.3 to 5.5 times the measured transition temperature, and typically 1.3 times, on 20 its λ was typically 1.5 times the value inferred from experiment, and a few metals that hardly superconduct, or don't, got transitions of up to 12 K."}, "notes": ["The mesh of phonons stands for a supercell 12 Å wide. The electrons' smearing of 0.4 eV, with which the phonons were calculated, can hide a weak charge-density wave. For the sums over the Fermi surface, the phonons and their coupling were interpolated onto a much denser mesh.", "Spin fluctuations are left out, and if they are strong here they would lower the transition, or remove it. Spin–orbit coupling is left out, which may matter with Pt.", "Our own script gets the gap at 0 K, which is Δ and not 2Δ, from the isotropic transition by Mitrović's fit, the coherence length from that gap, and the penetration depth from λ and the plasma energy, as means over directions for a crystal without defects."], "caution": "Some of these results are doubtful; see the notes after them.", "values": {"electron_phonon_coupling_lambda": 0.44, "lambda_by_the_element_that_moves": {"Sr": 0.06, "Pd": 0.05, "Pt": 0.22, "Al": 0.11}, "three_lowest_branches_share_of_lambda_percent": 40, "most_strongly_coupled_share_of_the_zone_that_gives_half_of_lambda_percent": 43, "superconducting_temperature_K": 0.31, "superconducting_temperature_at_other_mu_star_K": {"0.10": 0.63, "0.16": 0.13}, "superconducting_temperature_anisotropic_K": 0.35, "superconducting_temperature_by_mcmillans_formula_K": 0.4, "superconducting_temperature_by_allen_and_dynes_formula_K": 0.4, "superconducting_gap_meV": 0.047, "london_penetration_depth_nm": 52, "coherence_length_nm": 1800, "sommerfeld_coefficient_with_phonon_enhancement_mJ_per_K2_per_mol_of_formula_units": 16, "states_of_both_spins_at_fermi_level_per_eV_per_atom": 0.46, "plasma_energy_eV": 4.6, "root_mean_square_fermi_speed_1e6_m_per_s": 0.58, "coupling_weighted_logarithmic_mean_phonon_energy_meV": 10, "coupling_weighted_root_mean_square_phonon_energy_meV": 17, "lambda_times_mean_square_phonon_energy_meV2": 130, "phonon_energy_below_which_half_of_lambda_lies_meV": 9.2, "highest_phonon_energy_meV": 39}, "structure": {"cell": {"a": 4.425, "c": 10.093}, "sites": [["Sr", "2g", 0, 0.5, 0.2445], ["Pd", "1a", 0, 0, 0], ["Pt", "1b", 0.5, 0.5, 0], ["Pt", "2g", 0, 0.5, 0.6288], ["Al", "1c", 0.5, 0.5, 0.5], ["Al", "1d", 0, 0, 0.5], ["Al", "2g", 0, 0.5, 0.8806]], "relaxed_in": "r²SCAN", "starting_structure": "a calculated one from the Alexandria database"}, "ground_state": {"method": "r²SCAN", "program": "dft", "energy_above_hull_meV_per_atom": 0, "magnetic_order": "none"}, "notes_on_the_results": {"notes": ["The anisotropic transition temperature is from equations that let the gap vary over the Fermi surface, and follow the density of states away from the Fermi level. At a quarter of that temperature, the middle 90% of the states at the Fermi level have gaps of 0.032 to 0.062 meV, a spread of 58% of their mean. With a transition under 1 K, that spread is unsure, and isn't among the values.", "With an eighth of the points on the mesh for the Fermi surface, λ comes out within 1%, and the transition within 0.1 K. The full mesh's density of states is within 3% of the converged one. The phonons' own mesh wasn't refined. At q = (0, 0, 0.5), q = (0.5, 0, 0.5) and q = (0.5, 0.5, 0.5) in the reciprocal axes of the cell that is given, where a distortion would double the primitive cell, the phonons are merely interpolated, so an instability there could be missed."]}, "run_times": {"this_property": ["r²SCAN single point, 2 runs (10 atoms): 12 s (75 k-points) and 38 s (432 k-points) on 4 vCPUs (Intel Xeon).", "r²SCAN relaxation (10 atoms, 196 k-points, 5 steps): 18 s on 16 vCPUs (Intel Xeon).", "r²SCAN DFPT electron–phonon coupling with its ground state, Boltzmann resistivity and Eliashberg equations (10 atoms, 216 k-points, 8-point q-mesh, 4,096-point fine k- and q-mesh): 30 min on 60 vCPUs (Intel Xeon).", "Together these used 30 vCPU-hours."]}}